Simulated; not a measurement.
{"formula": "GeAs2O4", "space_group": "P2_1/c", "property": "doping limits", "method": {"name": "r²SCAN supercells of the charged native defects, at one k-point, corrected for their size, and set against HSE06's band edges", "program": "VASP 6.6.1, with our DFT code for the band edges and the permittivity, and pydefect 0.10.1 for the correction", "known_error": "Where two crystals' limits differed by 0.75 eV or more, the one with the lower value had reached the higher measured carrier density in 26 of 26 p-type pairs, mostly against three oxides, and 36 of 47 n-type ones, and in wide gaps the limits can be too hopeful by 0.7 eV or more."}, "notes": ["The limits are from vacancies of Ge, As and O; the vacancy of a whole As₄O₈ ion; interstitial Ge, As and O; the antisites O on As, O on Ge, As on O, As on Ge, Ge on O and Ge on As. Of the sites of O, only three were calculated. Net charges are in brackets, with any spin. With its electrons paired, each is taken at its usual charges, or, if it has none, at growing charges of both signs, up to one that is too great for it, and beyond 4 only as far as its ions' full charges lead. Unpaired electrons are tried where one of those states has a level for them. A listed state needn't be the defect's stable one anywhere in the gap, and at a high charge may include carriers that the host traps beside it. No molecular ion was calculated as an interstitial. The supercell has 84 atoms, and its images lie 10.5 Å apart. There, at one mean-value k-point, away from Γ, VASP relaxed 139 defect structures with PBEsol, and then, with r²SCAN, each defect's best at each charge that it held. A relaxation stops, often at its first step in the second functional, once it is predicted to gain under 4 meV more in the first or 8 meV in the second, and that gain is counted. One that runs out of steps may have up to 50 meV left. The size correction (after Kumagai and Oba) uses a static permittivity of 7.8 to 16.6 by axis.", "A limit is the Fermi level at which the first of these native defects costs nothing, and says nothing of whether a dopant dissolves or is shallow.", "The remaining notes are on the crystal's structure and ground state.", "The gap in r²SCAN is typically 20 to 30% too narrow, by our tests."], "caution": "Some of these results are doubtful; see the notes after them.", "values": {"host_band_gap_eV": 3.98, "p_type_limit_above_valence_band_eV": 1.75, "n_type_limit_below_conduction_band_eV": 2.48, "growth_for_these_limits": "the only one that competing phases leave"}, "structure": {"cell": {"a": 6.948, "b": 11.802, "c": 5.835, "beta": 110.27}, "sites": [["Ge", "4e", 0.0034, 0.1766, 0.4376], ["As", "4e", 0.2713, 0.5867, 0.7144], ["As", "4e", 0.3775, 0.1403, -0.0005], ["O", "4e", 0.1661, 0.703, 0.5212], ["O", "4e", 0.1737, 0.2269, 0.8097], ["O", "4e", 0.2173, 0.0172, 0.972], ["O", "4e", 0.4613, 0.1056, 0.7471]], "relaxed_in": "r²SCAN", "starting_structure": "a guess, made by putting other elements into another crystal's structure, and relaxing or resizing it with learned potentials"}, "ground_state": {"method": "r²SCAN", "program": "our DFT code", "energy_above_hull_meV_per_atom": 147, "magnetic_order": "none"}, "notes_on_the_results": {"notes": ["Its two limits cross in one growth, so at every Fermi level some native defect's formation energy is below zero, and by these energies the crystal would disorder or decompose in that growth.", "Aligned by the mean electrostatic potential, HSE06's valence-band top lies 0.36 eV below r²SCAN's, and its conduction-band bottom 0.37 eV above r²SCAN's, whose gap is 3.25 eV with the supercell's settings. The chemical potentials are bounded by the crystal's competing phases, calculated in our DFT code with r²SCAN at 0 K, and by O₂ at 1000 K and 1 bar, with free energies from CODATA and the NIST-JANAF tables. Any lower form of its own formula is ignored. These energies put the crystal 147 meV per atom above its competing phases of other formulas, so it is taken as level with them, which narrows the chemical potentials' range or fixes them. No growth is in equilibrium with so unstable a crystal. Its own atoms' chemical potentials are on average 0.15 eV higher than those that are used, and one element's may be many times that, which could shift a limit either way.", "p-type limit: 1.75 eV, counted from the valence-band top into the gap. With the Fermi level there, As on Ge (+) costs nothing. This is with chemical potentials, counted from the elements at 0 K, of −1.24 eV for Ge, 0.00 eV for As and −2.11 eV for O, in equilibrium with elemental As, solid As₂O₃ from the Materials Project and solid GeO₂ from the Materials Project.", "In that growth, with the Fermi level at the valence-band top, the formation energies, in the order in which the donors would pin it, are −1.75 eV for As on Ge (+), −0.91 eV for the O vacancy (2+), −0.73 eV for interstitial As (3+), −0.42 eV for interstitial Ge (4+), −0.37 eV for As on O (5+), −0.13 eV for interstitial As (2+, spin 1/2), −0.22 eV for As on O (4+, spin 1/2), −0.07 eV for Ge on O (4+), 0.01 eV for interstitial Ge (3+, spin 1/2), 0.52 eV for As on O (3+), 0.36 eV for interstitial Ge (2+), 0.87 eV for Ge on O (3+, spin 1/2), 0.73 eV for As on O (2+, spin 1/2), 0.85 eV for Ge on O (2+), 0.48 eV for Ge on As (+), 1.20 eV for As on O (+), 2.87 eV for O on Ge (2+), 4.88 eV for O on As (3+), 2.19 eV for interstitial Ge (+, spin 1/2), 4.95 eV for O on As (2+, spin 1/2), 2.62 eV for Ge on O (+, spin 1/2), 3.31 eV for O on Ge (+, spin 1/2) and 5.15 eV for O on As (+). Where a defect costs more at a greater charge, by these energies it never takes that charge with the Fermi level in the gap. For the As₄O₈ vacancy (4+), a lower form of O on As (3+), O on Ge (4+) and a lower form of As on O (5+) there is only a rough estimate from PBEsol, by which each would pin the Fermi level later. As on Ge (+) has 3 O at 1.79 to 2.06 Å, where Ge had 3 O at 1.91 to 2.17 Å.", "n-type limit: 2.48 eV, counted from the conduction-band bottom into the gap. With the Fermi level there, the Ge vacancy (2−) costs nothing. This is in the same growth.", "In that growth, with the Fermi level at the conduction-band bottom, the formation energies, in the order in which the acceptors would pin it, are −4.96 eV for the Ge vacancy (2−), −2.22 eV for the Ge vacancy (−, spin 1/2), −7.26 eV for O on Ge (4−), −5.15 eV for the As vacancy (3−), −4.92 eV for O on Ge (3−, spin 1/2), −8.19 eV for O on As (5−), −6.33 eV for O on As (4−, spin 1/2), −2.88 eV for the As vacancy (2−, spin 1/2), −2.88 eV for interstitial O (2−), −1.44 eV for Ge on As (−), −2.23 eV for As on O (3−), −2.94 eV for As on O (4−, spin 1/2), −1.90 eV for O on As (3−), −1.07 eV for O on Ge (2−), −2.04 eV for Ge on O (4−), −0.48 eV for As on O (−), −0.87 eV for As on O (2−, spin 1/2), −0.25 eV for interstitial O (−, spin 1/2), −0.23 eV for Ge on O (3−, spin 1/2), 0.27 eV for Ge on O (2−), 0.62 eV for O on As (2−, spin 1/2), 1.85 eV for O on Ge (−, spin 1/2), 2.08 eV for Ge on O (−, spin 1/2) and 4.44 eV for O on As (−). For Ge on O (5−) there is only a rough estimate from PBEsol, by which it would pin the Fermi level later. Around the Ge vacancy (2−), its 3 nearest O (at first 1.91 to 2.17 Å away) move by up to 0.4 Å outwards.", "HSE06 often falls short in a gap this wide. DD-RSH-CAM, a hybrid whose exact exchange follows the crystal's screening in r²SCAN, puts the band edges 5.0 eV apart, by our DFT code and without spin–orbit coupling. In oxides that is often 0.5 eV or more too wide. With its edges in place of HSE06's, the same defects would give a p-type limit of 2.33 eV and an n-type limit of 2.91 eV. In our tests on four oxides and nitrides, published n-type limits lay within about 0.2 eV of DD-RSH-CAM's, and three p-type ones between the two hybrids'.", "Interstitial As (5+), interstitial As (4+), As on Ge (3+) and As on Ge (2+) are left out, since each doesn't hold that charge here, and takes electrons from the valence band or from distant atoms. Whether a defect holds a charge was tested only in PBEsol or r²SCAN, so a state that is left out might be held with the Fermi level between r²SCAN's band edge and HSE06's."]}, "run_times": {"this_property": ["Our DFT code, r²SCAN single point (28 atoms, 24 k-points): 35 s on 4 vCPUs (Intel Xeon).", "Our DFT code, HSE06 single point with band energies (28 atoms, 12 k-points, bands at 4 k-points): 1.8 min on 16 vCPUs (AMD EPYC).", "Our DFT code, r²SCAN single point with band energies (28 atoms, 48 k-points, bands at 4 k-points): 14 s on 16 vCPUs (Intel Xeon).", "Our DFT code, r²SCAN DFPT Γ-point phonons, permittivity and Born charges with their ground state (28 atoms, 24 k-points, further k-points of its own for the field's response): 50 s on 16 vCPUs (AMD EPYC).", "pydefect, finite-size charge corrections, 186 runs: 2 to 5 s each on 4 vCPUs, summing to 7.9 min.", "Our DFT code, r²SCAN DFPT permittivity and Born charges with their ground state (28 atoms, 24 k-points, further k-points of its own for the field's response): 34 s on 16 vCPUs (Intel Xeon).", "Our DFT code, RPA@r²SCAN dielectric matrix at one q-point with its ground state (28 atoms, 3 k-points, 1,872 empty bands, 150 eV screening cutoff): 2.1 min on 16 vCPUs (Intel Xeon).", "Our DFT code, DD-RSH-CAM single point (28 atoms, 12 k-points): 2.3 min on 16 vCPUs (Intel Xeon).", "Our DFT code, DD-RSH-CAM's screened stand-in single point with band energies (28 atoms, 12 k-points, bands at 4 k-points): 3.7 min on 16 vCPUs (Intel Xeon).", "Its runs, timed or not, include those on the perfect crystal, and any on an element, but not those behind its hull of competing phases."]}}